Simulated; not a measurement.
{"formula": "Sc3TiAs4", "space_group": "Cmmm", "property": "relaxed structure and formation energy", "method": {"name": "r²SCAN", "program": "dft", "known_error": "On compounds other than oxides and halides in our tests, it missed measured formation enthalpies by 0.06 eV per atom and volumes by 1.6% on average. Its competing phases and elements may have used any of our builds. Put on one zero, their energies agreed within 0.13 meV per atom in nine of ten, but about one magnetic run in fifty ended in another state."}, "notes": ["A learned potential took the relaxation's first steps, and DFT finished it. No distortion of lower symmetry was looked for, except any that an order of spins or orbitals brings, so the crystal may be unstable against one.", "The hull is built from a list of measured and predicted phases of these elements, in the same method. Most of those were relaxed by a learned potential and then loosely by DFT, which in a few left the potential's cell as it was.", "In our tests the cohesive energies of 22 transition metals missed by 0.4 eV per atom on average, and a compound carries its elements' errors in proportion.", "The states at the Fermi level are averaged over about 0.1 eV.", "A label such as Sc1 counts that element's sites, in the structure's order.", "The formation energy is relative to hcp Sc (ferromagnetic in r²SCAN, unlike the real metal; the moments lower that metal by about 40 meV per Sc atom), ω-Ti (lower in r²SCAN than its usual form) and black As (not its usual form).", "Our list of phases has no other structure of this formula, so none was compared."], "structure": {"cell": {"a": 7.645, "b": 10.766, "c": 3.804}, "sites": [["Sc", "2a", 0, 0, 0], ["Sc", "4f", 0.25, 0.25, 0.5], ["Ti", "2b", 0.5, 0, 0], ["As", "4h", 0.2592, 0, 0.5], ["As", "4i", 0, 0.2548, 0]], "relaxed_in": "r²SCAN", "before_relaxation": {"source": "a calculated one from the Alexandria database", "space_group": "Cmmm", "cell": {"a": 7.652, "b": 10.789, "c": 3.819}, "sites": [["Sc", "2a", 0, 0, 0], ["Sc", "4f", 0.25, 0.25, 0.5], ["Ti", "2b", 0.5, 0, 0], ["As", "4h", 0.2592, 0, 0.5], ["As", "4i", 0, 0.2548, 0]]}}, "values": {"formation_energy_eV_per_atom": -1.427, "energy_above_hull_meV_per_atom": 32, "cohesive_energy_eV_per_atom": 4.96, "band_gap_eV": 0.0, "states_at_fermi_level_per_eV_per_atom": 0.32, "unenhanced_sommerfeld_coefficient_mJ_per_K2_per_mol_of_atoms": 0.75, "density_g_per_cm3": 5.12, "volume_Å3_per_atom": 19.57, "magnetic_order": "none", "dimensions_of_bonding": 3, "is_polar": false, "nearest_neighbours_Å": {"Ti–As": 2.64, "Sc–As": 2.69}, "neighbours": {"Sc1": "6 As (2 at 2.74 and 4 at 2.75 Å) [ScAs₆ octahedron]", "Sc2": "6 As (2 at 2.69 and 4 at 2.70 Å) [ScAs₆ octahedron]", "Ti": "6 As (2 at 2.64 and 4 at 2.65 Å) [TiAs₆ octahedron]", "As1": "2 Ti at 2.65 Å and 4 Sc (2 at 2.69 and 2 at 2.75 Å)", "As2": "1 Ti at 2.64 Å and 5 Sc (4 at 2.70 and 1 at 2.74 Å)"}, "shortest_distances_of_other_pairs_Å": {"Sc–Sc": 3.8, "Ti–Ti": 3.8, "Sc–Ti": 3.81}, "lowest_mixture_of_other_formulas": [{"formula": "ScAs", "space_group": "Fm-3m", "share_of_atoms": 0.75, "formation_energy_eV_per_atom": -1.593, "structure_is_from": "the Materials Project"}, {"formula": "TiAs", "space_group": "P6_3/mmc", "share_of_atoms": 0.25, "formation_energy_eV_per_atom": -1.06, "structure_is_from": "the Materials Project"}], "energy_above_that_mixture_meV_per_atom": 32}, "notes_on_the_results": {"notes": ["Through its 6 As, Sc1 shares edges with 10 Sc and 2 Ti, and corners with 6 Ti. Through its 6 As, Sc2 shares edges with 8 Sc and 4 Ti, and corners with 6 Sc (Sc–As–Sc 177 to 178°). Through its 6 As, Ti shares edges with 10 Sc and 2 Ti, and corners with 6 Sc.", "No lower state came from starting with parallel or opposed spins. The first, coarse run had moments, which died in the relaxation."]}, "run_times": {"relaxation_and_ground_state": ["The learned potential PET-MAD, first guess at the structure, which DFT may not use (8 atoms): 10 s on 4 vCPUs (AMD EPYC).", "r²SCAN single point, 9 runs (8 atoms): from 5 s (250 k-points, light settings) to 21 s (224 k-points, spin-polarised, light settings) on 4 vCPUs (AMD EPYC), summing to 1.7 min.", "r²SCAN single point, 4 runs (16 atoms, spin-polarised, light settings): from 12 s (5×5×5 k-mesh) to 22 s (160 k-points) on 16 vCPUs (AMD EPYC), summing to 62 s.", "r²SCAN relaxation, 2 runs (8 atoms, 240 k-points, spin-polarised, 5 steps): 12 s each on 16 vCPUs (AMD EPYC).", "r²SCAN single point with band energies (8 atoms, 250 k-points, bands at 246 k-points): 8 s on 16 vCPUs (AMD EPYC).", "Together these used 33 vCPU-minutes."]}}